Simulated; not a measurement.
{"formula": "Sc4TiAs5", "space_group": "I4/m", "property": "relaxed structure and formation energy", "method": {"name": "r²SCAN", "program": "dft", "known_error": "On compounds other than oxides and halides in our tests, it missed measured formation enthalpies by 0.06 eV per atom and volumes by 1.6% on average. Its competing phases and elements may have used any of our builds. Put on one zero, their energies agreed within 0.13 meV per atom in nine of ten, but about one magnetic run in fifty ended in another state."}, "notes": ["A learned potential took the relaxation's first steps, and DFT finished it. No distortion of lower symmetry was looked for, except any that an order of spins or orbitals brings, so the crystal may be unstable against one.", "The hull is built from a list of measured and predicted phases of these elements, in the same method. Most of those were relaxed by a learned potential and then loosely by DFT, which in a few left the potential's cell as it was.", "In our tests the cohesive energies of 22 transition metals missed by 0.4 eV per atom on average, and a compound carries its elements' errors in proportion.", "The states at the Fermi level are averaged over about 0.1 eV.", "A label such as As1 counts that element's sites, in the structure's order.", "The formation energy is relative to hcp Sc (ferromagnetic in r²SCAN, unlike the real metal; the moments lower that metal by about 40 meV per Sc atom), ω-Ti (lower in r²SCAN than its usual form) and black As (not its usual form).", "Our list of phases has no other structure of this formula, so none was compared."], "structure": {"cell": {"a": 8.546, "c": 5.408}, "sites": [["Sc", "8h", 0.1996, 0.4029, 0], ["Ti", "2a", 0, 0, 0], ["As", "2b", 0, 0, 0.5], ["As", "8h", 0.0981, 0.7075, 0]], "relaxed_in": "r²SCAN", "before_relaxation": {"source": "a calculated one from the Alexandria database", "space_group": "I4/m", "cell": {"a": 8.561, "c": 5.427}, "sites": [["Sc", "8h", 0.1993, 0.4032, 0], ["Ti", "2a", 0, 0, 0], ["As", "2b", 0, 0, 0.5], ["As", "8h", 0.0984, 0.7077, 0]]}}, "values": {"formation_energy_eV_per_atom": -1.458, "energy_above_hull_meV_per_atom": 29, "cohesive_energy_eV_per_atom": 4.97, "band_gap_eV": 0.0, "states_at_fermi_level_per_eV_per_atom": 0.28, "unenhanced_sommerfeld_coefficient_mJ_per_K2_per_mol_of_atoms": 0.67, "density_g_per_cm3": 5.06, "volume_Å3_per_atom": 19.75, "magnetic_order": "none", "dimensions_of_bonding": 3, "is_polar": false, "nearest_neighbours_Å": {"Ti–As": 2.64, "Sc–As": 2.7}, "neighbours": {"Sc": "6 As at 2.70 to 2.74 Å [ScAs₆ octahedron]", "Ti": "6 As (4 at 2.64 and 2 at 2.70 Å) [TiAs₆ octahedron]", "As1": "4 Sc at 2.70 Å and 2 Ti at 2.70 Å", "As2": "1 Ti at 2.64 Å and 5 Sc at 2.70 to 2.74 Å"}, "shortest_distances_of_other_pairs_Å": {"Sc–Sc": 3.79, "Sc–Ti": 3.82}, "lowest_mixture_of_other_formulas": [{"formula": "ScAs", "space_group": "Fm-3m", "share_of_atoms": 0.8, "formation_energy_eV_per_atom": -1.593, "structure_is_from": "the Materials Project"}, {"formula": "TiAs", "space_group": "P6_3/mmc", "share_of_atoms": 0.2, "formation_energy_eV_per_atom": -1.06, "structure_is_from": "the Materials Project"}], "energy_above_that_mixture_meV_per_atom": 29}, "notes_on_the_results": {"notes": ["Through its 6 As, Sc shares edges with 9 Sc and 3 Ti, and corners with 5 Sc (Sc–As–Sc 177 to 180°) and 1 Ti. Through its 6 As, Ti shares edges with 12 Sc, and corners with 4 Sc and 2 Ti (Ti–As–Ti 180°).", "No lower state came from starting with parallel or opposed spins. The first, coarse run had moments, which died in the relaxation."]}, "run_times": {"relaxation_and_ground_state": ["The learned potential PET-MAD, first guess at the structure, which DFT may not use (10 atoms): 13 s on 4 vCPUs (AMD EPYC).", "r²SCAN single point, 7 runs (10 atoms): from 7 s (160 k-points, light settings) to 17 s (160 k-points, spin-polarised, light settings) on 4 vCPUs (AMD EPYC), summing to 94 s.", "r²SCAN single point, 3 runs (20 atoms, spin-polarised, light settings): from 15 s (80 k-points) to 26 s (96 k-points) on 16 vCPUs (AMD EPYC), summing to 61 s.", "r²SCAN relaxation, 2 runs (10 atoms, 180 k-points, spin-polarised, 4 steps): 10 to 12 s each on 16 vCPUs (AMD EPYC).", "r²SCAN single point with band energies (10 atoms, 256 k-points, bands at 191 k-points): 13 s on 16 vCPUs (AMD EPYC).", "Together these used 33 vCPU-minutes."]}}